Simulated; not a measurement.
{"material": "amorphous SiO₂/largely crystalline HfO₂ with an oxide layer of Nb, at 10.9×10¹⁴ cations/cm²", "family": "thinner and thicker dipole layers between amorphous silica and largely crystalline hafnia", "design": {"dopant": "Nb", "codopant": null, "share": 50, "cations": 12}, "added_cations_1e14_per_cm2": {"Nb": 10.88}, "method": "Learned potentials made this structure. NEP89 quenched the two films, and PET-MAD relaxed them, and then, with every mass set to 25 u, melted the middle of the stack at 5000 K, held it at 3200 K for 4.5 ps, cooled it to 1400 K in 9 ps and then to 100 K, and relaxed it. r²SCAN at 500 eV (PAW, Γ point, dipole correction) then relaxed it for up to 12 steps, towards 0.12 eV/Å. Atoms tagged 0 stayed where the potentials put them, and those tagged 2 moved as one body. The undoped stacks' and crystalline oxides' values were calculated beforehand in the DFT code, with the same PAW files. A threshold shift is the vacuum step of a blank, which is the same stack with a layer of HfO₂, less this stack's. The blank's layer has as many cations as this one. What HSE06 adds to the blank is taken from a blank with eight. No cell was tested for whether bonds still join the silica to the hafnia.", "check_against_measurements": "At this dose the method failed its check. With La, Al and Y, mean shifts from the blank were 0.37 V off, where predicting no shift gives 0.29, though the three came out in the measured order. From the stack with no layer, which wasn't the check's zero, they were 0.20 V off. The measured values were interpolated or scaled from other doses, and the other elements and quantities are unchecked at this one. No measured shift was compared for Nb.", "limits": "There is no silicon channel, gate metal or fixed charge, and the layer was put at the interface by hand. The potentials have no explicit long-range electrostatics. PET-MAD's energies favour large dipoles more than r²SCAN's do, so it probably exaggerates differences between layers. The slab's free faces can set its gap. The melt's height is fixed by an assumed volume for each oxide, which the added thickness mostly repeats.", "note": "This is one small glass. Its step scatters from glass to glass by 0.6 to 1.2 V, depending on the layer, so only the mean of many is a prediction. A state's shares are as the DFT code divides it among the atoms, and another division would give other shares.", "zero_of_the_shifts": "The blank only adds HfO₂ to HfO₂, which should shift nothing, yet its vacuum step lies 0.41 ± 0.05 V from that of the stack with no layer, for an unknown cause. So the zero of these shifts is unsure by about that much, and those from the blank were mostly more negative than the measured ones.", "threshold_shift_of_all_cells_V": {"mean": -0.447, "standard_error": 0.063, "cells": 127, "mean_from_the_stack_with_no_layer": -0.03}, "r2SCAN": {"vacuum_step_hafnia_less_silica_eV": -1.183, "slab_gap_eV": 3.336, "highest_filled_state_shares": {"Si": 0.0, "O": 0.95, "Hf": 0.05, "Nb": 0.0}, "lowest_empty_state_shares": {"Si": 0.02, "O": 0.31, "Hf": 0.0, "Nb": 0.67}, "threshold_shift_V": -0.579, "largest_force_left_eV_per_angstrom": 0.329, "dopants": {"Nb": {"effective_coordination_number": 4.5, "oxygen_bond_angstrom": 1.909, "share_of_its_oxygens_on_Si": 0.21, "share_of_its_oxygens_on_Hf": 0.31}}, "Si_O_Si_bridges": 44, "oxygens_on_one_Si": 8, "O_O_bonds": 0}, "structure_from_the_learned_potentials": {"cell_angstrom": [10.5, 10.5, 31.0], "elements": "Si O O Si O O O O O O O O O O Si O O O O Si O Si O Si O O O Si O O Si O Si Si O O O O O Si O O Si Si Si Si Si O O O O O O Si Si O O O Si Si Si Si O O O O O O Si Si O O O O Hf O O Hf Hf O O Hf O O O O O Hf Hf O O Hf Hf O O Hf O O O O O Hf O O O Hf Hf Hf O O Hf O O O Hf O O O O O O O O Hf O Hf Hf Hf Hf O O O O O O O O Hf Hf Hf Hf O O O O O Nb Nb O O O Nb O O O O O Nb Nb O Nb Nb Nb O Nb O O O O Nb Nb O O O O O O O O O O O O Nb O O", "tags": "100111110011010010000000101011011001100100010100000110010011110011111001221221222221111112221121211121212221121212221122112211212111221212221111111111111111111111111111111111111111111111", "positions_angstrom": [[5.747, 5.492, 9.688], [6.033, 1.217, 6.116], [3.886, 8.082, 8.432], [3.393, 4.514, 11.618], [1.377, 1.314, 11.739], [0.671, 6.655, 11.635], [10.043, 0.482, 9.791], [7.013, 4.64, 10.211], [4.447, 2.524, 7.843], [1.002, 2.716, 5.08], [3.608, 2.973, 12.124], [7.85, 2.571, 11.473], [8.086, 0.843, 7.802], [1.352, 7.964, 9.506], [3.244, 1.565, 8.373], [6.092, 9.52, 7.649], [1.82, 4.448, 11.211], [9.304, 9.105, 7.851], [6.905, 5.936, 5.845], [1.547, 9.244, 5.683], [5.449, 5.414, 8.095], [9.769, 4.477, 8.312], [0.288, 3.91, 7.212], [2.596, 6.413, 5.806], [7.02, 1.161, 13.403], [10.462, 9.365, 5.404], [7.773, 9.776, 10.016], [6.982, 0.121, 6.819], [10.494, 5.366, 14.581], [4.383, 4.961, 10.398], [2.14, 1.703, 5.694], [9.522, 4.538, 11.464], [3.508, 7.18, 13.206], [4.805, 9.402, 8.62], [7.857, 9.764, 5.75], [8.988, 3.359, 9.173], [0.497, 9.342, 11.585], [8.753, 5.523, 7.622], [1.642, 5.239, 5.208], [2.951, 1.621, 11.491], [5.622, 3.816, 5.944], [9.032, 7.354, 5.788], [8.516, 5.862, 6.058], [8.333, 1.901, 12.863], [4.952, 2.414, 6.292], [0.092, 0.396, 11.36], [9.152, 8.893, 6.216], [4.192, 6.049, 5.787], [2.104, 0.169, 5.142], [2.278, 7.878, 5.101], [9.487, 4.816, 5.197], [2.971, 1.876, 9.897], [9.2, 7.751, 10.506], [5.515, 5.344, 6.46], [2.284, 7.912, 8.184], [5.107, 9.568, 10.164], [2.138, 6.531, 7.361], [2.01, 1.713, 7.33], [8.838, 10.324, 8.883], [0.32, 7.965, 10.761], [0.422, 5.21, 10.951], [8.331, 3.805, 10.597], [3.814, 0.082, 8.21], [1.738, 9.137, 7.287], [0.193, 5.326, 9.352], [9.468, 0.82, 12.44], [3.524, 8.214, 11.926], [3.85, 0.367, 12.026], [4.566, 9.45, 11.681], [0.465, 4.179, 5.622], [3.65, 2.209, 5.345], [4.539, 0.505, 15.909], [7.347, 10.064, 25.854], [2.099, 3.053, 25.871], [7.54, 8.369, 21.826], [2.099, 10.058, 25.859], [4.543, 6.55, 25.92], [2.113, 8.291, 21.788], [5.972, 3.053, 24.38], [9.787, 3.057, 25.917], [7.347, 3.061, 25.847], [0.726, 10.059, 24.388], [9.788, 6.56, 25.911], [4.38, 9.727, 18.879], [3.388, 9.816, 21.732], [8.765, 10.123, 21.975], [0.958, 8.339, 20.029], [5.292, 2.951, 20.105], [7.741, 4.745, 21.778], [2.099, 6.56, 25.87], [4.543, 3.048, 25.915], [0.729, 3.06, 24.396], [2.247, 4.913, 21.744], [8.883, 5.051, 19.862], [10.112, 4.808, 24.102], [5.047, 10.259, 20.683], [2.135, 8.306, 23.908], [9.943, 9.864, 18.204], [6.26, 10.078, 22.344], [5.837, 3.054, 15.102], [7.384, 8.308, 23.903], [10.007, 6.667, 20.307], [10.11, 8.309, 24.096], [0.899, 6.546, 22.184], [2.138, 4.811, 23.915], [8.642, 8.308, 25.485], [3.391, 1.301, 25.493], [7.79, 1.441, 21.83], [3.98, 1.66, 21.0], [7.385, 4.816, 23.898], [2.185, 1.206, 21.715], [4.542, 10.051, 25.918], [8.753, 6.587, 21.922], [9.788, 10.058, 25.91], [8.638, 1.308, 25.482], [7.382, 1.309, 23.896], [1.209, 0.827, 20.11], [6.246, 6.465, 22.27], [10.111, 1.312, 24.098], [4.855, 1.302, 24.096], [3.459, 6.791, 21.653], [6.428, 1.212, 20.339], [4.861, 4.804, 24.105], [3.391, 8.3, 25.493], [8.823, 3.122, 22.012], [5.131, 6.473, 20.517], [8.639, 4.808, 25.485], [10.161, 10.107, 20.423], [5.973, 10.054, 24.385], [1.46, 3.101, 22.147], [6.346, 4.822, 20.152], [9.63, 7.178, 18.207], [2.135, 1.313, 23.908], [4.859, 8.302, 24.102], [6.417, 9.645, 14.834], [7.348, 6.56, 25.864], [1.579, 6.828, 17.535], [0.729, 6.559, 24.393], [5.978, 6.554, 24.39], [3.394, 4.802, 25.498], [7.564, 4.955, 18.289], [3.852, 4.446, 20.636], [0.877, 9.986, 22.26], [8.781, 8.396, 20.167], [5.908, 8.353, 20.571], [2.107, 7.182, 14.006], [2.041, 2.983, 16.369], [6.576, 7.915, 14.415], [2.156, 1.436, 17.375], [6.894, 6.904, 18.627], [8.496, 4.668, 16.548], [2.576, 5.502, 18.449], [6.012, 9.061, 12.321], [7.791, 7.589, 12.897], [3.048, 3.825, 17.973], [3.253, 5.784, 15.985], [3.977, 6.578, 18.857], [7.421, 8.206, 11.09], [7.999, 8.261, 17.953], [3.405, 3.33, 15.248], [6.178, 1.189, 15.117], [0.742, 8.637, 17.593], [4.968, 4.71, 15.714], [7.224, 2.939, 18.651], [8.295, 1.451, 18.194], [0.902, 4.576, 16.692], [6.101, 5.901, 14.9], [0.66, 2.515, 15.166], [5.665, 4.724, 17.384], [9.746, 3.812, 15.45], [3.793, 0.469, 17.626], [4.681, 1.877, 18.425], [8.999, 1.229, 19.98], [2.295, 9.49, 17.397], [1.318, 5.405, 19.926], [8.802, 2.992, 13.994], [9.554, 2.345, 17.271], [6.235, 3.102, 22.128], [4.659, 7.757, 14.165], [0.382, 8.051, 15.826], [7.437, 1.186, 16.364], [3.722, 5.61, 12.775], [7.405, 10.001, 18.252], [1.342, 6.374, 15.534], [6.262, 7.009, 10.178], [7.645, 7.862, 16.133]]}, "structure_after_r2SCAN": {"cell_angstrom": [10.5, 10.5, 31.0], "elements": "Si O O Si O O O O O O O O O O Si O O O O Si O Si O Si O O O Si O O Si O Si Si O O O O O Si O O Si Si Si Si Si O O O O O O Si Si O O O Si Si Si Si O O O O O O Si Si O O O O Hf O O Hf Hf O O Hf O O O O O Hf Hf O O Hf Hf O O Hf O O O O O Hf O O O Hf Hf Hf O O Hf O O O Hf O O O O O O O O Hf O Hf Hf Hf Hf O O O O O O O O Hf Hf Hf Hf O O O O O Nb Nb O O O Nb O O O O O Nb Nb O Nb Nb Nb O Nb O O O O Nb Nb O O O O O O O O O O O O Nb O O", "tags": "100111110011010010000000101011011001100100010100000110010011110011111001221221222221111112221121211121212221121212221122112211212111221212221111111111111111111111111111111111111111111111", "positions_angstrom": [[5.769, 5.449, 9.685], [6.033, 1.217, 6.116], [3.886, 8.082, 8.432], [3.432, 4.443, 11.586], [1.397, 1.259, 11.732], [0.705, 6.597, 11.652], [10.058, 0.424, 9.786], [7.034, 4.6, 10.223], [4.447, 2.524, 7.843], [1.002, 2.716, 5.08], [3.629, 2.914, 12.114], [7.852, 2.474, 11.439], [8.086, 0.843, 7.802], [1.369, 7.924, 9.514], [3.244, 1.565, 8.373], [6.092, 9.52, 7.649], [1.856, 4.405, 11.187], [9.304, 9.105, 7.851], [6.905, 5.936, 5.845], [1.547, 9.244, 5.683], [5.449, 5.414, 8.095], [9.769, 4.477, 8.312], [0.288, 3.91, 7.212], [2.596, 6.413, 5.806], [7.125, 1.001, 13.47], [10.462, 9.365, 5.404], [7.761, 9.705, 9.979], [6.982, 0.121, 6.819], [10.8, 5.2, 14.438], [4.41, 4.88, 10.36], [2.14, 1.703, 5.694], [9.557, 4.447, 11.46], [3.794, 7.025, 13.32], [4.805, 9.402, 8.62], [7.857, 9.764, 5.75], [8.995, 3.34, 9.155], [0.58, 9.282, 11.588], [8.753, 5.523, 7.622], [1.642, 5.239, 5.208], [2.974, 1.562, 11.49], [5.622, 3.816, 5.944], [9.032, 7.354, 5.788], [8.516, 5.862, 6.058], [8.364, 1.779, 12.81], [4.952, 2.414, 6.292], [0.132, 0.318, 11.34], [9.152, 8.893, 6.216], [4.192, 6.049, 5.787], [2.104, 0.169, 5.142], [2.278, 7.878, 5.101], [9.487, 4.816, 5.197], [2.971, 1.848, 9.9], [9.229, 7.726, 10.558], [5.515, 5.344, 6.46], [2.284, 7.912, 8.184], [5.064, 9.518, 10.164], [2.138, 6.531, 7.361], [2.01, 1.713, 7.33], [8.825, 10.302, 8.887], [0.349, 7.908, 10.779], [0.445, 5.156, 10.957], [8.346, 3.74, 10.596], [3.814, 0.082, 8.21], [1.738, 9.137, 7.287], [0.19, 5.314, 9.364], [9.474, 0.683, 12.392], [3.752, 8.168, 12.151], [3.882, 0.321, 12.033], [4.681, 9.443, 11.718], [0.465, 4.179, 5.622], [3.65, 2.209, 5.345], [5.096, -0.242, 16.055], [7.71, 9.475, 25.88], [2.462, 2.464, 25.897], [7.874, 7.778, 21.866], [2.463, 9.468, 25.885], [4.906, 5.961, 25.946], [2.487, 7.694, 21.822], [6.335, 2.464, 24.406], [10.15, 2.468, 25.943], [7.71, 2.471, 25.873], [1.09, 9.469, 24.414], [10.152, 5.971, 25.937], [4.656, 9.199, 18.925], [3.735, 9.23, 21.781], [9.112, 9.521, 22.086], [1.284, 7.783, 20.047], [5.608, 2.341, 20.105], [8.086, 4.136, 21.818], [2.462, 5.971, 25.896], [4.906, 2.459, 25.941], [1.092, 2.47, 24.422], [2.596, 4.341, 21.71], [9.229, 4.445, 19.887], [10.475, 4.219, 24.128], [5.374, 9.672, 20.718], [2.498, 7.716, 23.934], [10.228, 9.374, 18.294], [6.613, 9.51, 22.364], [6.064, 2.374, 15.551], [7.747, 7.718, 23.929], [10.343, 6.056, 20.331], [10.473, 7.72, 24.122], [1.262, 5.96, 22.197], [2.502, 4.221, 23.941], [9.005, 7.719, 25.511], [3.754, 0.711, 25.519], [8.097, 0.841, 21.862], [4.33, 1.096, 21.072], [7.748, 4.226, 23.924], [2.541, 0.627, 21.752], [4.905, 9.461, 25.944], [9.108, 5.995, 21.948], [10.151, 9.469, 25.936], [9.001, 0.719, 25.508], [7.745, 0.72, 23.922], [1.554, 0.244, 20.152], [6.595, 5.872, 22.272], [10.474, 0.722, 24.124], [5.219, 0.712, 24.122], [3.821, 6.194, 21.634], [6.741, 0.628, 20.344], [5.224, 4.215, 24.131], [3.754, 7.711, 25.519], [9.152, 2.518, 22.057], [5.528, 5.88, 20.482], [9.002, 4.219, 25.511], [10.486, 9.541, 20.54], [6.336, 9.465, 24.411], [1.845, 2.532, 22.158], [6.695, 4.169, 20.195], [9.958, 6.627, 18.283], [2.498, 0.724, 23.934], [5.222, 7.713, 24.128], [7.044, 9.12, 14.768], [7.712, 5.97, 25.89], [1.882, 6.297, 17.655], [1.093, 5.97, 24.419], [6.341, 5.965, 24.416], [3.757, 4.212, 25.524], [7.906, 4.286, 18.318], [4.13, 3.885, 20.469], [1.236, 9.387, 22.295], [9.104, 7.835, 20.217], [6.237, 7.785, 20.613], [2.485, 7.027, 14.265], [2.248, 2.478, 16.205], [6.95, 7.344, 14.562], [2.511, 0.836, 16.984], [7.21, 6.255, 18.8], [8.847, 4.118, 16.553], [2.977, 4.956, 18.436], [6.199, 9.174, 12.235], [7.759, 7.223, 12.83], [3.243, 3.252, 17.795], [3.543, 5.315, 16.157], [4.332, 6.078, 18.858], [7.42, 8.142, 11.106], [8.268, 7.642, 18.086], [3.615, 2.89, 15.096], [6.673, 0.618, 15.272], [1.046, 8.118, 17.819], [5.212, 4.131, 15.847], [7.594, 2.304, 18.597], [8.815, 0.856, 18.228], [1.127, 4.167, 16.506], [6.288, 5.239, 14.905], [0.751, 2.167, 15.028], [5.963, 4.235, 17.506], [10.052, 3.648, 15.213], [4.101, -0.103, 17.618], [4.868, 1.356, 18.45], [9.302, 0.618, 20.106], [2.591, 8.952, 17.51], [1.666, 4.861, 19.911], [8.922, 2.894, 13.856], [10.194, 1.749, 17.662], [6.573, 2.508, 22.173], [5.073, 7.37, 14.232], [0.624, 7.565, 16.029], [8.138, 0.66, 16.3], [3.824, 5.509, 12.737], [7.672, 9.353, 18.24], [1.661, 6.012, 15.63], [6.254, 6.97, 10.177], [7.91, 7.153, 16.259]]}, "run_times": ["melt and quench of 2 cells with the learned potential PET-MAD, 64 runs (186 atoms): 3,165 to 6,610 s each on 4 vCPUs (AMD EPYC, Intel Xeon).", "r²SCAN relaxation, 128 runs (186 atoms): 113 to 1,153 s each on 16 vCPUs (AMD EPYC, Intel Xeon).", "HSE06 single point, 4 runs (186 atoms): 591 to 1,228 s each on 16 vCPUs (AMD EPYC, Intel Xeon)."]}